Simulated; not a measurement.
{"formula": "LaRh2As", "space_group": "Cmcm", "property": "relaxed structure and formation energy", "method": {"name": "r²SCAN", "program": "dft", "known_error": "On compounds other than oxides and halides in our tests, it missed measured formation enthalpies by 0.06 eV per atom and volumes by 1.6% on average. Its competing phases and elements may have used any of our builds. Put on one zero, their energies agreed within 0.13 meV per atom in nine of ten, but about one magnetic run in fifty ended in another state."}, "notes": ["A learned potential took the relaxation's first steps, and DFT finished it. No distortion of lower symmetry was looked for, except any that an order of spins or orbitals brings, so the crystal may be unstable against one.", "The hull is built from a list of measured and predicted phases of these elements, in the same method. Most of those were relaxed by a learned potential and then loosely by DFT, which in a few left the potential's cell as it was.", "In our tests the cohesive energies of 22 transition metals missed by 0.4 eV per atom on average, and a compound carries its elements' errors in proportion.", "The states at the Fermi level are averaged over about 0.1 eV.", "A label such as Rh1 counts that element's sites, in the structure's order.", "The formation energy is relative to double hcp La, fcc Rh and black As (not its usual form).", "Our list of phases has no other structure of this formula, so none was compared."], "values": {"formation_energy_eV_per_atom": -1.006, "energy_above_hull_meV_per_atom": 0, "cohesive_energy_eV_per_atom": 5.43, "band_gap_eV": 0.0, "states_at_fermi_level_per_eV_per_atom": 0.41, "unenhanced_sommerfeld_coefficient_mJ_per_K2_per_mol_of_atoms": 0.98, "density_g_per_cm3": 8.97, "volume_Å3_per_atom": 19.42, "magnetic_order": "none", "dimensions_of_bonding": 3, "is_polar": false, "nearest_neighbours_Å": {"Rh–As": 2.43, "La–Rh": 3.04}, "neighbours": {"La": "10 Rh at 3.04 to 3.52 Å and 4 As at 3.22 Å", "Rh1": "1 As at 2.43 Å, 2 Rh at 2.64 Å and 6 La (4 at 3.04 and 2 at 3.37 Å)", "Rh2": "4 As at 2.47 Å, 4 Rh at 2.88 Å and 4 La (2 at 3.49 and 2 at 3.52 Å) [RhAs₄ tetrahedron]", "As": "5 Rh (1 at 2.43 and 4 at 2.47 Å) and 4 La at 3.22 Å"}, "lowest_mixture_of_other_formulas": [{"formula": "LaRh3As2", "space_group": "C2/m", "share_of_atoms": 0.5, "formation_energy_eV_per_atom": -0.96, "structure_is_from": "Alexandria"}, {"formula": "LaRhAs", "space_group": "I4_1md", "share_of_atoms": 0.25, "formation_energy_eV_per_atom": -1.285, "structure_is_from": "the Materials Project"}, {"formula": "LaRh2", "space_group": "Fd-3m", "share_of_atoms": 0.25, "formation_energy_eV_per_atom": -0.731, "structure_is_from": "the Materials Project"}], "energy_above_that_mixture_meV_per_atom": -22}, "structure": {"cell": {"a": 4.093, "b": 18.715, "c": 4.057}, "sites": [["La", "4c", 0, 0.0978, 0.25], ["Rh", "4c", 0, 0.4547, 0.25], ["Rh", "4c", 0, 0.7507, 0.25], ["As", "4c", 0, 0.325, 0.25]], "relaxed_in": "r²SCAN", "before_relaxation": {"source": "a guess, made by putting other elements into another crystal's structure, and relaxing or resizing it with learned potentials", "space_group": "Cmcm", "cell": {"a": 4.069, "b": 18.556, "c": 4.089}, "sites": [["La", "4c", 0, 0.0958, 0.25], ["Rh", "4c", 0, 0.4549, 0.25], ["Rh", "4c", 0, 0.7502, 0.25], ["As", "4c", 0, 0.3249, 0.25]]}}, "notes_on_the_results": {"notes": ["Through its 4 As, La shares edges with 4 La and 4 Rh, and corners with 4 La (La–As–La 127°) and 12 Rh. Through its 1 As, Rh1 shares corners with 4 La and 4 Rh (Rh–As–Rh 124 to 125°). Through its 4 As, Rh2 shares edges with 4 La and 4 Rh, and corners with 8 La and 8 Rh (Rh–As–Rh 110 to 125°).", "The relaxed crystal is itself among the listed phases, one built by analogy with a form of CeRh₂Si.", "No lower state came from starting with parallel spins."]}, "run_times": {"relaxation_and_ground_state": ["The learned potential PET-MAD, first guess at the structure, which DFT may not use (8 atoms): 7 s on 4 vCPUs (AMD EPYC).", "r²SCAN single point, 5 runs (8 atoms): from 9 s (196 k-points, light settings) to 23 s (540 k-points) on 4 vCPUs (AMD EPYC), summing to 77 s.", "r²SCAN relaxation (8 atoms, 270 k-points, 6 steps): 10 s on 16 vCPUs (AMD EPYC).", "r²SCAN single point with band energies (8 atoms, 320 k-points, bands at 254 k-points): 8 s on 16 vCPUs (AMD EPYC).", "Together these used 10 vCPU-minutes."]}}